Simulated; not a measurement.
{"formula": "NaCdSb", "space_group": "Pnma", "property": "Seebeck coefficient against doping and temperature", "of": {"carriers": "electrons"}, "method": {"name": "Boltzmann equation at a constant relaxation time, on HSE06's bands with spin–orbit coupling, as our own script fitted them to its levels and r²SCAN's", "program": "The DFT code and BoltzTraP2 26.3.1", "known_error": "In our tests on 16 doped crystals with gaps under 1 eV in r²SCAN, it missed 66 measured coefficients by 20 μV/K in the median, and nine in ten by under 70. Our checks add no k-points between the lines that a note describes, so a value can occasionally be off by several times what they show, above all where many bands cross near an edge, as in a supercell."}, "notes": ["The undoped values hang on the gap, and the coefficient above all on the assumption that electrons and holes have the same relaxation time. At 300 K they hold only for a perfect crystal, since a real one's defects can outnumber so few carriers.", "Each mass is that of one parabolic band with as many electrons and the same conductivity or Seebeck coefficient. Those are of the electrons alone, and count the undoped crystal's own among them.", "The values without an axis are for grains of all orientations side by side.", "While one sign of carrier conducts, the coefficient depends on how the relaxation time changes with energy, and not on its length. The second set of values has scattering in proportion to the density of states, which in doped crystals missed measurements by more, nearly always falling short, and sometimes had the wrong sign.", "Doping only moves the Fermi level in the static crystal's bands, which is crude at 10²¹ per cm³. Phonon drag and polarons are left out, and whether the crystal can be so doped or so heated isn't calculated.", "The remaining notes are on the crystal's structure and ground state.", "A real form can lie above another if it is made at high pressure or temperature. DFT can also misrank two forms, as r²SCAN puts rutile above anatase, and hcp Co above bcc.", "The ground state's two gaps alone don't show whether spin–orbit coupling has inverted the bands.", "With spin–orbit coupling a gap in r²SCAN+rVV10 is usually too narrow, unless the bands are inverted, so it needn't be nearer the real one than the gap without."], "caution": "Some of these results are doubtful; see the notes after them.", "values": {"net_doping_per_cm3": [1e+18, 1e+19, 1e+20, 1e+21], "seebeck_coefficient_microvolt_per_K": {"300 K": [-348, -172, -61, -30], "600 K": [-430, -272, -127, -62], "900 K": [-252, -326, -187, -92]}, "seebeck_coefficient_with_scattering_by_density_of_states_microvolt_per_K": {"300 K": [-281, -106, -5, -2], "600 K": [-356, -187, -38, -4], "900 K": [-241, -231, -77, -8]}, "seebeck_coefficient_by_axis_microvolt_per_K": {"a": {"300 K": [-373, -201, -94, -38], "600 K": [-269, -327, -176, -71], "900 K": [140, -273, -236, -103]}, "b": {"300 K": [-345, -170, -56, -28], "600 K": [-435, -266, -117, -60], "900 K": [-304, -322, -174, -90]}, "c": {"300 K": [-349, -171, -62, -31], "600 K": [-442, -274, -131, -62], "900 K": [-315, -337, -191, -91]}}, "conductivity_over_relaxation_time_1e18_per_ohm_m_s": {"300 K": [0.18, 1.8, 14, 78], "600 K": [0.18, 1.6, 13, 77], "900 K": [0.54, 1.4, 12, 74]}, "conductivity_over_relaxation_time_by_axis_1e18_per_ohm_m_s": {"a": {"300 K": [0.016, 0.17, 2.4, 25], "600 K": [0.027, 0.21, 2.4, 24], "900 K": [0.21, 0.28, 2.4, 23]}, "b": {"300 K": [0.28, 2.8, 21, 94], "600 K": [0.27, 2.4, 19, 93], "900 K": [0.72, 2.1, 16, 91]}, "c": {"300 K": [0.24, 2.4, 19, 120], "600 K": [0.24, 2.1, 18, 110], "900 K": [0.68, 1.9, 16, 110]}}, "undoped_seebeck_coefficient_microvolt_per_K": {"300 K": -395, "600 K": -269, "900 K": -203}, "undoped_seebeck_coefficient_with_scattering_by_density_of_states_microvolt_per_K": {"300 K": -450, "600 K": -313, "900 K": -220}, "undoped_seebeck_coefficient_by_axis_microvolt_per_K": {"a": {"300 K": 704, "600 K": 337, "900 K": 205}, "b": {"300 K": -596, "600 K": -372, "900 K": -271}, "c": {"300 K": -644, "600 K": -371, "900 K": -280}}, "undoped_conductivity_over_relaxation_time_1e18_per_ohm_m_s": {"300 K": 0.00028, "600 K": 0.061, "900 K": 0.49}, "undoped_conductivity_over_relaxation_time_by_axis_1e18_per_ohm_m_s": {"a": {"300 K": 0.00014, "600 K": 0.026, "900 K": 0.22}, "b": {"300 K": 0.00039, "600 K": 0.083, "900 K": 0.64}, "c": {"300 K": 0.00032, "600 K": 0.074, "900 K": 0.6}}, "undoped_carriers_of_each_sign_per_cm3": {"300 K": 1100000000000000.0, "600 K": 2.8e+17, "900 K": 2.7e+18}, "fermi_level_above_the_conduction_band_bottom_eV": {"300 K": [-0.03, 0.04, 0.2, 0.48], "600 K": [-0.13, -0.01, 0.17, 0.46], "900 K": [-0.18, -0.09, 0.12, 0.44]}, "conductivity_mass_in_electron_masses": {"300 K": [0.16, 0.16, 0.2, 0.36], "600 K": [0.18, 0.18, 0.22, 0.37], "900 K": [0.21, 0.21, 0.24, 0.38]}, "seebeck_mass_in_electron_masses": {"300 K": [0.32, 0.35, 0.45, 1.0], "600 K": [0.4, 0.41, 0.52, 1.1], "900 K": [0.5, 0.51, 0.61, 1.1]}, "highest_power_factor_over_relaxation_time_1e10_W_per_m_K2_s": {"300 K": 7.5, "600 K": 29, "900 K": 62}, "doping_at_that_power_factor_per_cm3": {"300 K": 4e+20, "600 K": 1e+21, "900 K": 1e+21}, "seebeck_coefficient_at_that_power_factor_microvolt_per_K": {"300 K": -44, "600 K": -62, "900 K": -92}, "with_a_coefficient_of_at_least_100_microvolt_per_K": {"highest_power_factor_over_relaxation_time_1e10_W_per_m_K2_s": {"300 K": 5.9, "600 K": 25, "900 K": 61}, "doping_at_that_power_factor_per_cm3": {"300 K": 3e+19, "600 K": 2e+20, "900 K": 8e+20}, "seebeck_coefficient_at_that_power_factor_microvolt_per_K": {"300 K": -113, "600 K": -101, "900 K": -100}}, "gap_of_these_bands_eV": 0.43}, "structure": {"cell": {"a": 7.922, "b": 4.71, "c": 8.49}, "sites": [["Na", "4c", 0.0148, 0.25, 0.1806], ["Cd", "4c", 0.1495, 0.25, 0.5761], ["Sb", "4c", 0.2747, 0.25, 0.8943]], "relaxed_in": "r²SCAN+rVV10", "starting_structure": "a calculated one from the Materials Project"}, "ground_state": {"method": "r²SCAN+rVV10", "program": "dft", "energy_above_hull_meV_per_atom": 10, "magnetic_order": "none"}, "notes_on_the_results": {"notes": ["The bands are r²SCAN's, corrected by a fit to HSE06's own levels at 38 k-points. Near the edges the fit misses a point that is left out of it by about 3 meV, on average.", "The bands have a gap of 0.43 eV, against a gap of 0.23 eV in r²SCAN with spin–orbit coupling. HSE06 was made self-consistent on a thin k-mesh, which can widen a narrow gap by about 0.05 eV.", "Within 0.3 eV of their bottom, the conduction bands have minima at Γ (one valley), at Γ (one valley, 0.05 eV higher) and at the zone-boundary point k = (0, 0.5, 0.5) (one valley, shared by 2 bands, 0.22 eV higher). Here k is in the reciprocal axes of the conventional cell. Valleys with a barrier of under 15 meV between them count as one. Where two bands cross, the interpolation can make the crossing look like a valley.", "The sums count the calculated bands' states within 1.2 eV of the band edges, with BoltzTraP2's limit on the Fermi function's argument (fd._FD_XMAX) set to 60. For the second set, our script finds the mean squared velocity at each energy in bins of 0.005 meV, on up to eight randomly shifted k-meshes.", "BoltzTraP2 interpolated the bands from 956 k-points that symmetry leaves distinct, and misses further points near the edges by about 2 meV. The crystal's lattice planes lie up to 8.5 Å apart, so each k-point near a band edge was put on a line of 16 across the zone, at right angles to those planes. As a check, the sums were repeated with lines of half as many, and with a Fourier series that is smoother from one line to the next, each time with other random shifts. That changes the given tables of Seebeck coefficients and conductivities by 5% or less, with a coefficient's size taken as at least 86 μV/K and at most 500.", "The undoped crystal's own electrons and holes change the coefficient by 10 μV/K or more up to 10¹⁸ per cm³ at 600 K and up to 10¹⁹ at 900 K, and the second set's often at heavier doping and lower temperature too. Those values hang on the gap, and on giving electrons and holes the same relaxation time.", "The highest power factor is sought among the dopings of 10¹⁷ to 10²¹ per cm³ that give the coefficient the carriers' own sign, and leave the Fermi level within 0.5 eV of the gap. At 600 and 900 K it is still rising at one of those limits. At 300, 600 and 900 K its coefficient is under 100 μV/K in size, so the carriers' own conduction of heat would leave a poor thermoelectric.", "The remaining notes are on the crystal's structure and ground state.", "The crystal lies 10 meV per atom above another structure of this formula, one from our own calculations in space group P6_3mc.", "In r²SCAN+rVV10, a gap as narrow as this crystal's is often half the real one, or less."]}, "run_times": {"this_property": ["r²SCAN single point, 2 runs (12 atoms): 10 s (45 k-points) and 18 s (128 k-points) on 4 vCPUs (AMD EPYC).", "r²SCAN single point with band energies (12 atoms, 72 k-points, bands at 102 k-points): 11 s on 16 vCPUs (AMD EPYC).", "r²SCAN single point with band energies (12 atoms, 72 k-points, bands at 4 k-points): 14 s on 4 vCPUs (AMD EPYC).", "r²SCAN+SOC single point with band energies, 8 runs (12 atoms, 60 k-points): from 12 s (bands at 8 k-points) to 34 s (bands at 81 k-points) on 16 vCPUs, summing to 3.1 min.", "Gaussian-process model of a hybrid's correction to the bands, 3 runs: 1 to 2 s each on 4 vCPUs (AMD EPYC), summing to 4 s.", "HSE06+SOC single point with band energies, 4 runs (12 atoms, 18 k-points, light settings): from 60 s (bands at 6 k-points) to 81 s (bands at 9 k-points) on 32 vCPUs (AMD EPYC), summing to 4.6 min.", "r²SCAN+SOC single point with band energies, 8 runs (12 atoms, 60 k-points): from 65 s to 2.4 min (both of those: bands at 88 k-points) on 16 vCPUs (Intel Xeon), summing to 15 min.", "BoltzTraP2, band interpolation and Boltzmann transport, 3 runs (12 atoms, 8 bands): from 21 s to 39 s (both of those: 956 irreducible k-points) on 4 vCPUs (AMD EPYC), summing to 95 s.", "BoltzTraP2, band interpolation and search for valleys (12 atoms, 8 bands, 257 irreducible k-points): 11 s on 4 vCPUs (AMD EPYC).", "Together these used 7.5 vCPU-hours."]}}